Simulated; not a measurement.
{"material": "amorphous SiO₂/largely crystalline HfO₂ with an oxide layer of 75% Mg and 25% Pr", "family": "dipole layers between amorphous silica and largely crystalline hafnia", "design": {"dopant": "Mg", "codopant": "Pr", "share": 25}, "added_cations_1e14_per_cm2": {"Mg": 5.44, "Pr": 1.81}, "method": "Learned potentials made this structure. NEP89 quenched the two films, and PET-MAD relaxed them, and then, with every mass set to 25 u, melted the middle of the stack at 5000 K, held it at 3200 K for 4.5 ps, cooled it to 1400 K in 9 ps and then to 100 K, and relaxed it. r²SCAN in our DFT code at 500 eV (PAW, Γ point, dipole correction) then relaxed it for up to 12 steps, towards 0.12 eV/Å. Atoms tagged 0 stayed where the potentials put them, and those tagged 2 moved as one body. The undoped stacks' and crystalline oxides' values were calculated beforehand in our DFT code, with the same PAW files. A threshold shift is the vacuum step of a blank, which is the same stack with a layer of HfO₂, less this stack's. The learned potential is poor for open 4f shells, so it melted La in place of Pr, and only the DFT relaxation tells the two apart. There Pr is trivalent, with its 4f electrons held in the core, so their levels are left out of the gap.", "check_against_measurements": "This method missed its check: for six elements, differences between mean shifts were 0.32 V off, where 0.25 was allowed and predicting no change gives 0.44. That supports a large change's direction, and not its size. The other quantities are unchecked. No measured shift was compared for Pr.", "limits": "There is no silicon channel, gate metal or fixed charge, and the layer was put at the interface by hand. The potentials have no explicit long-range electrostatics. PET-MAD's energies favour large dipoles more than r²SCAN's do, so it probably exaggerates differences between layers. The slab's free faces can set its gap. The melt's height is fixed by an assumed volume for each oxide, which the added thickness mostly repeats.", "note": "This is one small glass. Its step scatters from glass to glass by 0.6 to 1.2 V, depending on the layer, so only the mean of many is a prediction. A state's shares are as our DFT code divides it among the atoms, and another division would give other shares.", "caution": "Some of these results are doubtful; see the notes after them.", "zero_of_the_shifts": "The blank only adds HfO₂ to HfO₂, which should shift nothing, yet its vacuum step lies 0.26 ± 0.05 V from that of the stack with no layer, for an unknown cause. So the zero of these shifts is unsure by about that much, and those from the blank were mostly more negative than the measured ones.", "threshold_shift_of_all_cells_V": {"mean": -0.412, "standard_error": 0.072, "cells": 128, "mean_from_the_stack_with_no_layer": -0.147}, "r2SCAN": {"vacuum_step_hafnia_less_silica_eV": -0.866, "slab_gap_eV": 4.051, "highest_filled_state_shares": {"Si": 0.01, "O": 0.94, "Hf": 0.04, "Pr": 0.0, "Mg": 0.02}, "lowest_empty_state_shares": {"Si": 0.0, "O": 0.41, "Hf": 0.57, "Pr": 0.0, "Mg": 0.01}, "threshold_shift_V": -0.382, "largest_force_left_eV_per_angstrom": 0.111, "dopants": {"Mg": {"effective_coordination_number": 4.11, "oxygen_bond_angstrom": 2.019, "share_of_its_oxygens_on_Si": 0.33, "share_of_its_oxygens_on_Hf": 0.67}, "Pr": {"effective_coordination_number": 6.06, "oxygen_bond_angstrom": 2.46, "share_of_its_oxygens_on_Si": 0.18, "share_of_its_oxygens_on_Hf": 0.82}}, "Si_O_Si_bridges": 44, "oxygens_on_one_Si": 8, "O_O_bonds": 0}, "structure_from_the_learned_potentials": {"cell_angstrom": [10.5, 10.5, 28.0], "elements": "Si O O O O O O Si O Si O O Si O Si Si O O O O O O O Si O Si Si Si O Si O O Si O Si O O O Si Si O O O O O O Si Si O O O O O O Si Si O O O O O Si Si O O O O Si O Si O Si Hf O O Hf O O Hf Hf Hf O O Hf O O Hf O O O O O O Hf Hf O O Hf O O O O O O O O Hf O O Hf O O Hf Hf O O Hf O O O O O O Hf O Hf O O O Hf O O O Hf Hf Hf Hf O O O O O Hf Hf Pr O O O O Mg Mg Mg O O Pr Mg Mg O O O Mg", "tags": "11101010101011101001100101010110001111101001011000011100110100110100000121111222111222112121221211121112111222122122121122212111121221212121222211111111111111111", "positions_angstrom": [[7.368, 3.714, 11.546], [0.628, 3.282, 12.2], [9.888, 6.256, 13.714], [4.388, 4.452, 6.028], [2.57, 7.883, 11.586], [7.135, 4.186, 5.96], [3.155, 2.073, 12.2], [8.097, 5.47, 6.336], [8.042, 5.016, 12.341], [2.338, 1.19, 5.772], [6.579, 1.222, 9.777], [5.652, 2.505, 7.405], [5.59, 7.332, 9.576], [6.952, 6.466, 9.881], [9.418, 5.961, 12.235], [0.326, 8.301, 8.397], [8.655, 10.192, 10.771], [5.387, 7.601, 8.005], [7.51, 8.94, 6.939], [8.557, 7.441, 11.743], [3.582, 5.971, 12.958], [2.685, 3.723, 7.74], [7.8, 0.941, 7.529], [0.97, 4.118, 10.906], [9.202, 10.196, 5.383], [7.513, 0.82, 11.075], [0.176, 9.542, 5.714], [3.171, 6.368, 11.424], [9.549, 5.746, 5.635], [3.127, 1.025, 10.995], [1.894, 7.544, 14.521], [5.148, 8.707, 5.743], [6.307, 1.23, 8.177], [0.181, 9.492, 7.329], [1.599, 8.975, 10.906], [2.235, 4.804, 14.867], [9.5, 8.204, 9.338], [4.422, 6.569, 10.392], [7.353, 5.128, 9.034], [5.132, 10.328, 6.0], [10.297, 5.377, 10.99], [1.743, 5.409, 5.8], [5.978, 4.854, 8.241], [2.297, 5.126, 10.87], [0.517, 6.892, 7.607], [3.359, 1.654, 9.51], [2.893, 6.234, 14.46], [0.481, 6.482, 6.033], [0.49, 7.967, 5.247], [2.345, 2.781, 5.314], [3.814, 0.568, 5.454], [5.466, 8.282, 12.74], [1.598, 8.573, 9.334], [7.99, 2.196, 11.814], [2.765, 4.144, 6.17], [6.256, 7.944, 6.675], [7.793, 3.936, 9.99], [5.88, 8.79, 10.216], [8.501, 5.274, 7.911], [1.804, 0.077, 10.972], [6.557, 0.323, 5.337], [7.849, 10.387, 6.268], [5.482, 9.447, 11.64], [0.172, 8.762, 11.626], [1.267, 0.123, 5.142], [1.168, 3.054, 9.593], [5.297, 0.058, 7.625], [2.272, 2.344, 8.485], [1.971, 1.234, 7.355], [5.749, 4.013, 6.851], [7.004, 6.656, 6.056], [9.252, 8.676, 10.868], [10.211, 2.025, 22.422], [2.122, 9.04, 17.155], [7.068, 3.759, 19.186], [0.788, 5.76, 18.675], [10.258, 0.237, 18.23], [3.813, 3.774, 22.849], [2.371, 7.273, 21.327], [4.962, 5.522, 22.415], [6.005, 5.341, 15.595], [6.902, 6.871, 14.586], [7.43, 8.928, 17.04], [10.209, 5.524, 22.431], [6.211, 5.523, 20.83], [6.253, 0.272, 22.797], [1.536, 3.8, 16.487], [2.276, 0.186, 19.173], [9.062, 7.276, 22.858], [7.512, 5.696, 17.027], [9.065, 0.281, 22.857], [4.758, 8.901, 17.177], [9.062, 3.773, 22.853], [4.96, 9.02, 22.421], [3.55, 0.332, 17.445], [0.961, 9.018, 20.846], [0.077, 2.845, 15.518], [6.439, 1.832, 18.667], [4.953, 5.385, 17.402], [1.004, 3.776, 22.795], [7.487, 7.347, 19.268], [5.216, 1.791, 16.993], [2.182, 5.75, 17.258], [3.489, 9.021, 21.033], [7.549, 0.172, 19.098], [10.237, 7.48, 18.199], [1.484, 9.382, 15.175], [8.74, 2.026, 21.033], [1.005, 0.274, 22.796], [7.626, 7.275, 21.324], [7.426, 0.407, 15.252], [3.813, 7.272, 22.848], [10.212, 9.024, 22.433], [6.441, 5.691, 18.738], [8.739, 9.027, 21.046], [3.485, 5.523, 21.032], [6.166, 8.965, 18.727], [0.968, 2.023, 20.84], [2.334, 1.936, 17.057], [4.985, 7.249, 19.054], [0.959, 5.527, 20.844], [3.492, 2.022, 21.039], [6.254, 3.779, 22.796], [6.289, 2.159, 15.326], [3.814, 0.271, 22.852], [3.662, 7.11, 17.564], [3.467, 10.186, 15.365], [10.238, 4.936, 17.061], [1.365, 0.448, 13.967], [7.627, 0.276, 21.329], [5.012, 0.266, 18.912], [8.738, 5.526, 21.043], [6.253, 7.269, 22.792], [0.824, 9.096, 18.715], [7.624, 3.776, 21.324], [8.64, 0.008, 16.909], [4.96, 2.023, 22.428], [5.837, 3.884, 11.849], [6.214, 2.029, 20.845], [7.442, 3.824, 15.222], [1.003, 7.275, 22.805], [6.214, 9.019, 20.839], [2.375, 3.772, 21.323], [2.376, 0.272, 21.325], [5.802, 9.157, 15.014], [4.968, 3.857, 14.813], [5.131, 1.396, 13.959], [6.615, 10.492, 12.127], [2.191, 7.327, 19.209], [4.524, 3.233, 13.022], [6.772, 6.743, 12.612], [0.481, 2.186, 13.713], [10.044, 9.356, 15.832], [4.159, 10.338, 11.479], [9.192, 6.931, 15.89], [8.931, 3.567, 16.438], [1.069, 1.773, 18.788], [7.946, 1.982, 17.236], [4.16, 6.73, 15.42], [1.364, 3.76, 18.775], [3.301, 0.831, 13.788]]}, "structure_after_r2SCAN": {"cell_angstrom": [10.5, 10.5, 28.0], "elements": "Si O O O O O O Si O Si O O Si O Si Si O O O O O O O Si O Si Si Si O Si O O Si O Si O O O Si Si O O O O O O Si Si O O O O O O Si Si O O O O O Si Si O O O O Si O Si O Si Hf O O Hf O O Hf Hf Hf O O Hf O O Hf O O O O O O Hf Hf O O Hf O O O O O O O O Hf O O Hf O O Hf Hf O O Hf O O O O O O Hf O Hf O O O Hf O O O Hf Hf Hf Hf O O O O O Hf Hf Pr O O O O Mg Mg Mg O O Pr Mg Mg O O O Mg", "tags": "11101010101011101001100101010110001111101001011000011100110100110100000121111222111222112121221211121112111222122122121122212111121221212121222211111111111111111", "positions_angstrom": [[7.431, 3.664, 11.526], [0.63, 3.192, 12.098], [10.18, 6.156, 13.534], [4.388, 4.452, 6.028], [2.61, 7.802, 11.581], [7.135, 4.186, 5.96], [3.191, 2.013, 12.264], [8.097, 5.47, 6.336], [8.187, 4.938, 12.27], [2.338, 1.19, 5.772], [6.575, 1.171, 9.778], [5.652, 2.505, 7.405], [5.583, 7.292, 9.552], [6.934, 6.416, 9.923], [9.528, 5.909, 12.13], [0.326, 8.301, 8.397], [8.745, 10.184, 10.705], [5.387, 7.601, 8.005], [7.51, 8.94, 6.939], [8.638, 7.38, 11.696], [3.848, 5.863, 12.812], [2.685, 3.723, 7.74], [7.8, 0.941, 7.529], [0.974, 4.068, 10.838], [9.202, 10.196, 5.383], [7.56, 0.753, 11.041], [0.176, 9.542, 5.714], [3.218, 6.285, 11.368], [9.549, 5.746, 5.635], [3.19, 0.999, 11.007], [2.198, 7.165, 14.539], [5.148, 8.707, 5.743], [6.307, 1.23, 8.177], [0.181, 9.492, 7.329], [1.659, 8.92, 10.897], [2.756, 4.435, 14.634], [9.509, 8.178, 9.323], [4.382, 6.506, 10.256], [7.359, 5.096, 9.039], [5.132, 10.328, 6.0], [10.329, 5.321, 10.832], [1.743, 5.409, 5.8], [5.978, 4.854, 8.241], [2.32, 5.05, 10.86], [0.517, 6.892, 7.607], [3.382, 1.687, 9.536], [3.294, 5.954, 14.38], [0.481, 6.482, 6.033], [0.49, 7.967, 5.247], [2.345, 2.781, 5.314], [3.814, 0.568, 5.454], [5.559, 8.143, 12.658], [1.616, 8.529, 9.324], [7.982, 2.133, 11.793], [2.765, 4.144, 6.17], [6.256, 7.944, 6.675], [7.791, 3.865, 9.946], [5.836, 8.766, 10.154], [8.501, 5.274, 7.911], [1.904, 0.02, 10.915], [6.557, 0.323, 5.337], [7.849, 10.387, 6.268], [5.547, 9.355, 11.618], [0.225, 8.752, 11.605], [1.267, 0.123, 5.142], [1.14, 3.018, 9.522], [5.297, 0.058, 7.625], [2.272, 2.344, 8.485], [1.971, 1.234, 7.355], [5.749, 4.013, 6.851], [7.004, 6.656, 6.056], [9.302, 8.651, 10.858], [10.882, 1.698, 22.216], [2.707, 8.773, 16.98], [7.708, 3.448, 18.986], [1.383, 5.432, 18.445], [10.843, -0.099, 18.043], [4.484, 3.446, 22.643], [3.041, 6.945, 21.121], [5.632, 5.194, 22.209], [6.561, 5.079, 15.421], [7.229, 6.675, 14.376], [8.039, 8.592, 16.813], [10.88, 5.197, 22.225], [6.882, 5.196, 20.624], [6.924, -0.056, 22.59], [2.072, 3.437, 16.297], [2.896, -0.121, 18.983], [9.732, 6.948, 22.651], [8.123, 5.365, 16.795], [9.735, -0.046, 22.651], [5.337, 8.576, 17.017], [9.733, 3.445, 22.646], [5.631, 8.692, 22.215], [4.161, 0.023, 17.275], [1.631, 8.69, 20.639], [0.627, 2.509, 15.312], [7.075, 1.535, 18.45], [5.574, 5.124, 17.242], [1.675, 3.448, 22.589], [8.144, 7.024, 19.057], [5.788, 1.516, 16.827], [2.828, 5.346, 17.105], [4.159, 8.694, 20.827], [8.18, -0.154, 18.857], [10.872, 7.176, 17.983], [2.02, 9.092, 15.044], [9.411, 1.698, 20.827], [1.675, -0.053, 22.589], [8.297, 6.947, 21.118], [7.842, 0.143, 15.095], [4.484, 6.945, 22.642], [10.882, 8.696, 22.226], [7.091, 5.382, 18.539], [9.41, 8.699, 20.84], [4.156, 5.195, 20.826], [6.79, 8.645, 18.526], [1.638, 1.696, 20.634], [2.912, 1.598, 16.855], [5.624, 6.943, 18.897], [1.63, 5.2, 20.638], [4.162, 1.694, 20.833], [6.925, 3.452, 22.59], [6.718, 1.917, 15.076], [4.484, -0.057, 22.646], [4.261, 6.782, 17.426], [4.053, 9.873, 15.171], [10.828, 4.704, 16.78], [1.861, 0.116, 13.811], [8.298, -0.052, 21.123], [5.65, -0.056, 18.718], [9.409, 5.198, 20.836], [6.924, 6.942, 22.585], [1.427, 8.791, 18.539], [8.295, 3.448, 21.118], [9.19, -0.261, 16.72], [5.63, 1.695, 22.222], [5.921, 3.979, 11.869], [6.884, 1.702, 20.639], [7.926, 3.521, 14.977], [1.674, 6.947, 22.599], [6.885, 8.691, 20.632], [3.046, 3.445, 21.117], [3.047, -0.056, 21.118], [6.318, 8.833, 14.885], [5.397, 3.661, 14.8], [5.468, 1.384, 13.712], [6.745, 10.323, 12.077], [2.81, 7.002, 19.003], [4.634, 3.211, 13.069], [6.784, 6.519, 12.427], [1.099, 1.949, 13.458], [10.585, 9.095, 15.662], [4.254, 10.332, 11.559], [9.758, 6.735, 15.772], [9.471, 3.323, 16.174], [1.623, 1.427, 18.588], [8.58, 1.71, 17.056], [4.586, 6.451, 15.279], [1.79, 3.403, 18.5], [3.776, 0.543, 13.634]]}, "notes_on_the_results": {"known_limit": "Where our DFT code holds a lanthanide's 4f shell in the core, it uses pslibrary's PAW files with an added f projector. That projector was set by agreement with VASP, so a repeat in VASP isn't wholly independent. "}, "run_times": ["melt and quench of 2 cells with the learned potential PET-MAD, 64 runs (161 atoms): 2,188 to 4,863 s each on 4 vCPUs (AMD EPYC, Intel Xeon).", "r²SCAN relaxation in our DFT code, 128 runs (161 atoms): 121 to 919 s each on 16 vCPUs (AMD EPYC, Intel Xeon).", "HSE06 single point in our DFT code, 4 runs (161 atoms): 596 to 662 s each on 16 vCPUs (AMD EPYC)."]}